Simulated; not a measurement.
{"formula": "EuB2Se4", "space_group": "I422", "property": "band gap", "method": {"name": "HSE06, without phonons or spin–orbit coupling", "program": "our DFT code", "known_error": "In our tests on three rock-salt chalcogenides of divalent europium, HSE06's gap was 1 to 1.5 eV narrower than the measured one, and we have no test on its other compounds."}, "notes": ["The least direct gap is taken within one spin.", "With divalent europium this gap depends on the code: VASP's is usually about 0.3 eV narrower than our DFT code's.", "HSE06 with spin–orbit coupling isn't set up here for magnets.", "Coordinates of k are in the reciprocal axes of the conventional cell.", "The remaining notes are on the crystal's structure and ground state.", "r²SCAN can make the volume of a compound of divalent Eu 5% too small.", "r²SCAN puts europium's filled 4f states too high, so the real gap may be much wider than r²SCAN's.", "r²SCAN can choose the wrong magnetic order, or give one to a crystal that really has none."], "caution": "The crystal's structure or ground state is in some doubt; see the notes after the results.", "structure": {"cell": {"a": 7.48, "c": 5.531}, "sites": [["Eu", "2a", 0, 0, 0], ["B", "4c", 0, 0.5, 0], ["Se", "8j", 0.1462, 0.6462, 0.25]], "relaxed_in": "r²SCAN", "starting_structure": "a calculated one, made by putting other elements into a structure from the Materials Project or the Crystallography Open Database and relaxing it with the learned potential PET-OMat"}, "values": {"band_gap_eV": 1.87, "gap_type": "indirect, but nearly direct", "valence_top_at": "zone-boundary point k = (0.5, 0.5, 0)", "conduction_bottom_at": "zone-boundary point k = (1, 0, 0)", "least_direct_gap_eV": 1.89, "least_direct_gap_at": "zone-boundary point k = (1, 0, 0)", "band_gap_with_spin_orbit_eV": null}, "ground_state": {"method": "r²SCAN", "program": "our DFT code", "energy_above_hull_meV_per_atom": 36, "band_gap_eV": 0.08, "magnetic_order": "ferromagnetic", "kind_of_order_is_decided_in_this_method": false}, "notes_on_the_results": {"notes": ["Both edges belong to the majority spin.", "The remaining notes are on the crystal's structure and ground state.", "The magnetic order is undecided, since the lowest states are too close to rank with confidence.", "The gap depends on the order: in r²SCAN and on the same k-points, another state, with opposed spins and no net moment, has a gap of 0.21 eV."]}, "run_times": {"this_property": ["Our DFT code, HSE06 single point with band energies (7 atoms, 45 k-points, bands at 4 k-points, spin-polarised): 28 s on 16 vCPUs (Intel Xeon)."]}}